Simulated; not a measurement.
{"formula": "Tl2InNpI6", "space_group": "R3", "property": "magnetic ground state among collinear orders", "method": {"name": "r²SCAN+U (U = 1 eV on Np)", "program": "dft", "known_error": "Our tests don't give its error for the magnetic order of a compound of Np or Pu, and it can choose the wrong order, or give one to a crystal that really has none."}, "notes": ["The moments are spins alone, and a site's is that within a sphere whose radius is about 0.4 of its atom's shortest bond.", "The values with spin–orbit coupling rest on a further run, with no atom moved and the spins started along c. All the others leave it out. A small change in an actinide's spin doesn't show that the coupling matters little.", "The moments on neptunium are the spins alone, without the orbital moment, which opposes the spin and is usually as large or larger. The real moments on neptunium, and their order, may be quite different, or they may vanish."], "caution": "Some of these results are doubtful; see the notes after them.", "structure": {"cell": {"a": 8.619, "c": 22.488}, "sites": [["Tl", "3a", 0, 0, 0], ["Tl", "3a", 0, 0, 0.4879], ["In", "3a", 0, 0, 0.1954], ["Np", "3a", 0, 0, 0.6875], ["I", "9b", 0.0123, 0.3903, 0.4317], ["I", "9b", 0.053, 0.6797, 0.267]], "relaxed_in": "r²SCAN+U (U = 1 eV on Np)", "starting_structure": "a calculated one from the Alexandria database"}, "values": {"magnetic_order": "ferromagnetic", "kind_of_order_is_decided_in_this_method": false, "net_moment_μB_per_formula_unit": 4.0, "magnetisation_T": 0.097, "site_moments_μB": {"Np": 3.87}, "with_spin_orbit": {"sizes_of_spin_moments_μB": {"Np": 3.74}, "net_spin_moment_μB_per_formula_unit": 3.89}, "without_it_on_the_same_k_points": {"sizes_of_spin_moments_μB": {"Np": 3.87}, "net_spin_moment_μB_per_formula_unit": 4.0}, "list_of_orders": [{"order": "spins opposed in 2/3 of the Np–Np pairs at 8.62 Å and 1/3 at 9.00 Å", "energy_meV_per_magnetic_atom": -0.1}, {"order": "spins opposed in none of the Np–Np pairs at 8.62 Å and all at 9.00 Å", "energy_meV_per_magnetic_atom": -0.1}, {"order": "parallel spins", "energy_meV_per_magnetic_atom": 0}, {"order": "spins opposed in 2/3 of the Np–Np pairs at 8.62 Å and 2/3 at 9.00 Å", "energy_meV_per_magnetic_atom": 0.1}]}, "ground_state": {"method": "r²SCAN+U", "program": "dft", "energy_above_hull_meV_per_atom": 23}, "notes_on_the_results": {"notes": ["By their coarse meshes of k-points, the list's energies can be several meV off.", "The magnetic order is undecided, since the lowest states are too close to rank with confidence. One of them has opposed spins and no net moment, and the values are for another. The spins lie 8.6 Å or more apart and hardly couple, so they would be paramagnetic at all but the lowest temperatures.", "This is the lowest state found from four collinear starts. The list's distances and energies, per Np, are from rougher runs with fewer k-points, on the structure relaxed from parallel spins. With the full k-points, and relaxed only where that promised a gain, the best other state lies 0.1 meV per Np higher. The gap depends on the order: in r²SCAN+U and on the same k-points, another state, with opposed spins and no net moment, has a gap that is 0.11 eV wider.", "The electrons with a U may settle in several states, and this is the lowest that a search found in this cell."]}}